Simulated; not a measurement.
{"formula": "MoO3", "space_group": "P2_1/c", "property": "a calculation that gave no result", "of": {"calculation": "a search for hops corrected by DFT", "settings": {"ion": "O", "by": "vacancy", "directions": 1}}, "method": {"name": "a search for hops corrected by DFT, for the crystal as relaxed in r²SCAN", "program": "UPET 0.3.1, and the DFT code"}, "notes": ["The remaining notes are on the crystal's structure and ground state.", "The gap in r²SCAN is typically 20 to 30% too narrow, by our tests."], "structure": {"cell": {"a": 7.192, "b": 7.62, "c": 10.526, "beta": 131.97}, "sites": [["Mo", "4e", 0.0389, 0.0436, 0.2871], ["Mo", "4e", 0.4589, 0.5349, 0.7083], ["O", "4e", 0.0221, 0.239, 0.7294], ["O", "4e", 0.2073, 0.0139, 0.9976], ["O", "4e", 0.2136, 0.0538, 0.5039], ["O", "4e", 0.284, 0.5351, 0.2835], ["O", "4e", 0.2864, 0.5357, 0.7883], ["O", "4e", 0.4894, 0.739, 0.2071]], "relaxed_in": "r²SCAN", "starting_structure": "a calculated one from the Materials Project"}, "ground_state": {"method": "r²SCAN", "program": "dft", "energy_above_hull_meV_per_atom": 0, "magnetic_order": "none"}, "notes_on_the_results": {"notes": ["No barrier is given for O by vacancies, since DFT didn't settle the saddle in 10 steps from the learned potential's structure. The search ran in the learned potential PET-OMat, in a supercell of 64 atoms that repeats every 10.5 Å, with the crystal's lattice held. The vacancy is made by removing O²⁻, against a uniform background charge. As the potential relaxes it in this supercell, without DFT, the vacancy is lowest at O2. It is 0.01 eV higher at O3, 0.25 eV higher at O1, 0.34 eV higher at O6 and 1.09 eV higher at O4. In r²SCAN, O2 is the lowest, and O1 is 0.07 eV higher, O3 is 0.10 eV higher, O6 is 0.20 eV higher, O5 is 0.63 eV higher and O4 is 0.65 eV higher. Energies are counted from the vacancy's lowest form, and the potential's values, in the same supercell, are in brackets. Those values and all of the potential's other figures below come from structures that the potential relaxed and DFT didn't. The vacancy's hops calculated in r²SCAN are one from O2 to O6, of 2.72 Å, with its saddle at 0.47 eV (0.51); one from O1 to O3, of 2.72 Å, at 0.50 eV (0.57); one from O2 to O1, of 2.75 Å, at 0.72 eV (0.95); one from O3 to O6, of 2.76 Å, at 0.79 eV (0.95). DFT's steps broke off before they had settled the saddle at 0.47 eV, so that energy is only the last step's, and is no result. The potential's own energies, on structures that it relaxed and DFT didn't, give 0.95 eV in this supercell. Taken as they stand, DFT's give a path along [101] at 0.79 eV. That figure comes from a run that broke down, so it is no result. Within one search, any second potential only recalculates the energies, with no atom moved, and its figures aren't given here."]}, "run_times": {"this_calculation": ["The learned potential PET-MAD, relaxations and nudged elastic bands for a vacancy's hops, then single points of the smaller cell in PET-OMat (63 atoms, at least 32 paths, minima and saddles relaxed again with 319 atoms): 1.7 h on 16 vCPUs (AMD EPYC).", "The learned potential PET-OMat, relaxations and nudged elastic bands for a vacancy's hops, then single points of the smaller cell in PET-MAD (63 atoms, at least 16 paths, minima and saddles relaxed again with 319 atoms): 34 min on 16 vCPUs (AMD EPYC).", "The learned potential PET-OMat, finite-difference Hessian to precondition DFT's steps, 10 runs (63 atoms): 24 to 32 s each on 4 vCPUs (Intel Xeon), summing to 4.7 min.", "r²SCAN single point, 60 runs (63 atoms, 1 k-point, charged cell): 15 to 23 s each on 4 vCPUs (AMD EPYC), summing to 17 min.", "Together these used 38 vCPU-hours."]}}